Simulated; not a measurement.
{"formula": "BaSeS2", "space_group": "P-42_1m", "property": "refractive index and optical absorption", "method": {"name": "r²SCAN+rVV10 by independent particles, moved to HSE06's gap, without excitons, local fields, phonons or spin–orbit coupling", "program": "dft", "known_error": "In our tests on 54 crystals with direct gaps over 1.2 eV, it missed the refractive index measured below the gap by 3% on average, while Abbe numbers were about a quarter too high, and absorption near the edge was often only half the measured."}, "notes": ["Local fields, which are strong in a molecule or a molecular ion, would lower the index most along its bonds, and can halve the birefringence.", "The onsets share the error of HSE06's gap. In our tests on 150 semiconductors to which it gave 1 to 4 eV, HSE06 missed the measured gap by 0.3 eV on average, and was up to about 1 eV too narrow in ionic ones.", "The remaining notes are on the crystal's structure and ground state.", "The gap in r²SCAN+rVV10 is typically 20 to 30% too narrow, by our tests."], "structure": {"cell": {"a": 7.051, "c": 4.088}, "sites": [["Ba", "2a", 0, 0, 0], ["Se", "2c", 0, 0.5, 0.1783], ["S", "4e", 0.1855, 0.6855, 0.4838]], "relaxed_in": "r²SCAN+rVV10", "starting_structure": "a calculated one from the Open Quantum Materials Database"}, "values": {"refractive_index_at_long_wavelengths": 2.53, "electronic_permittivity": 6.4, "refractive_index_at_589_nm": 2.72, "refractive_index_at_589_nm_by_polarisation": {"across c": 2.76, "along c": 2.64}, "birefringence_at_long_wavelengths": 0.085, "birefringence_at_589_nm": 0.117, "abbe_number": null, "onset_of_direct_absorption_at_1_per_μm_eV": 2.62, "onset_above_band_gap_eV": 0.37, "onset_of_direct_absorption_at_10_per_μm_eV": 3.28, "direct_absorption_at_589_nm_per_μm": 0, "efficiency_of_an_ideal_solar_cell_0.5_μm_thick_by_direct_absorption_percent": 10.3}, "ground_state": {"method": "r²SCAN+rVV10", "program": "dft", "energy_above_hull_meV_per_atom": 0, "magnetic_order": "none"}, "notes_on_the_results": {"notes": ["Every transition is moved up by 0.68 eV, which makes the least direct gap 2.25 eV, as in HSE06. That is also its band gap.", "The transition across r²SCAN+rVV10's least direct gap, at Γ, is weak: its Kane energy 2|p|²/m is 0.21 eV, as a mean over polarisations (0.32 across c and 0.00 along c). That is summed over the 2 transitions within about 0.03 eV of the lowest. The first transition at that point whose mean Kane energy is 1 eV or more lies 1.54 eV higher.", "Direct absorption that is under 1 per μm, but can still matter in a thick piece, begins at the least direct gap of 2.25 eV.", "Some polarisation reaches 1 per μm at 2.57 eV, and at 2.92 eV all of them do, a spread of 0.35 eV. By axis, it is first reached at 2.57 eV across c and 2.92 eV along c.", "Up to 9 eV, the mean ε₂, smoothed, has peaks of 8.7 at 4.6 eV, 9.1 at 5.3 eV, 8.0 at 5.8 eV and 7.6 at 8.0 eV.", "The mean index rises by 0.1942 from 656 to 486 nm, for an Abbe number of 8.9, which doesn't count, since the crystal absorbs at or near those wavelengths.", "Sunlight (AM1.5G) offers 9.8 mA/cm² above the band gap of 2.25 eV, of which a film 500 nm thick on a mirror, with no reflection at its front, absorbs 5.8. With only the radiative loss of a perfect absorber with that gap, a film's efficiency would be 10.3%."]}, "run_times": {"this_property": ["HSE06 single point with band energies (8 atoms, 54 k-points, bands at 3 k-points): 27 s on 16 vCPUs (AMD EPYC).", "r²SCAN+rVV10 single point with independent-particle optics, 2 runs (8 atoms, 80 k-points): 16 s (1 k-point for the optics, 25 empty bands) and 2.9 min (48 empty bands) on 4 vCPUs (AMD EPYC).", "Together these used 20 vCPU-minutes."]}}